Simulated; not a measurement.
{"formula": "Sr5Au2Ga", "space_group": "I4/mcm", "property": "relaxed structure and formation energy", "method": {"name": "r²SCAN", "program": "dft", "known_error": "On alloys and other crystals with few anions or none in our tests, it missed measured formation enthalpies by 0.05 eV per atom and volumes by 1.5% on average. Its competing phases and elements may have used any of our builds. Put on one zero, their energies agreed within 0.13 meV per atom in nine of ten, but about one magnetic run in fifty ended in another state."}, "notes": ["A learned potential took the relaxation's first steps, and DFT finished it. No distortion of lower symmetry was looked for, except any that an order of spins or orbitals brings, so the crystal may be unstable against one.", "The values with spin–orbit coupling rest on a further run, with no atom moved and the spins started along c. All the others leave it out.", "The hull is built from a list of measured and predicted phases of these elements, in the same method. Most of those were relaxed by a learned potential and then loosely by DFT, which in a few left the potential's cell as it was.", "In our tests the cohesive energies of 22 transition metals missed by 0.4 eV per atom on average, and a compound carries its elements' errors in proportion.", "The states at the Fermi level are averaged over about 0.1 eV.", "A label such as Sr1 counts that element's sites, in the structure's order.", "The formation energy is relative to fcc Sr (ferromagnetic in r²SCAN, unlike the real metal; the moments lower that metal by about 8 meV per Sr atom), fcc Au and α-Ga.", "Our list of phases has no other structure of this formula, so none was compared."], "caution": "Some of these results are doubtful; see the notes after them.", "structure": {"cell": {"a": 8.389, "c": 15.484}, "sites": [["Sr", "4c", 0, 0, 0], ["Sr", "16l", 0.1718, 0.6718, 0.1419], ["Au", "8h", 0.3764, 0.8764, 0], ["Ga", "4a", 0, 0, 0.25]], "relaxed_in": "r²SCAN", "before_relaxation": {"source": "a calculated one from the Alexandria database", "space_group": "I4/mcm", "cell": {"a": 8.442, "c": 15.538}, "sites": [["Sr", "4c", 0, 0, 0], ["Sr", "16l", 0.1703, 0.6703, 0.1426], ["Au", "8h", 0.3743, 0.8743, 0], ["Ga", "4a", 0, 0, 0.25]]}}, "values": {"formation_energy_eV_per_atom": -0.558, "energy_above_hull_meV_per_atom": 12, "cohesive_energy_eV_per_atom": 2.89, "band_gap_eV": 0.0, "states_at_fermi_level_per_eV_per_atom": 0.62, "unenhanced_sommerfeld_coefficient_mJ_per_K2_per_mol_of_atoms": 1.47, "density_g_per_cm3": 5.5, "volume_Å3_per_atom": 34.05, "magnetic_order": "ferromagnetic", "kind_of_order_is_decided_in_this_method": false, "net_moment_μB_per_formula_unit": 0.25, "formation_energy_with_spin_orbit_eV_per_atom": -0.563, "band_gap_with_spin_orbit_eV": 0.0, "states_at_fermi_level_with_spin_orbit_per_eV_per_atom": 0.66, "dimensions_of_bonding": 3, "is_polar": false, "nearest_neighbours_Å": {"Au–Au": 2.93, "Sr–Au": 3.27, "Sr–Ga": 3.53}, "neighbours": {"Sr1": "4 Au at 3.32 Å, 8 Sr at 3.81 Å and 2 Ga at 3.87 Å", "Sr2": "3 Au (1 at 3.27 and 2 at 3.34 Å), 2 Ga at 3.53 Å and 4 Sr (2 at 3.81, 1 at 3.83 and 1 at 4.08 Å)", "Au": "1 Au at 2.93 Å and 8 Sr (2 at 3.27, 2 at 3.32 and 4 at 3.34 Å)", "Ga": "10 Sr (8 at 3.53 and 2 at 3.87 Å)"}, "lowest_mixture_of_other_formulas": [{"formula": "Sr2Au", "space_group": "Pbca", "share_of_atoms": 0.643, "formation_energy_eV_per_atom": -0.59, "structure_is_by_analogy": true}, {"formula": "Sr8Ga7", "space_group": "P2_13", "share_of_atoms": 0.268, "formation_energy_eV_per_atom": -0.481, "structure_is_from": "the Materials Project"}, {"formula": "Sr3Au2", "space_group": "R-3", "share_of_atoms": 0.089, "formation_energy_eV_per_atom": -0.693, "structure_is_from": "the Materials Project"}], "energy_above_that_mixture_meV_per_atom": 12}, "notes_on_the_results": {"notes": ["The relaxed crystal is itself among the listed phases, one from Alexandria.", "The magnetic order is undecided, since a rougher run with opposed spins, which are slight within the atomic spheres, ended near or below parallel spins and wasn't followed up. DFT often gives a metal weak moments that the real one lacks, so this one's may not be real."]}, "run_times": {"relaxation_and_ground_state": ["The learned potential PET-MAD, first guess at the structure, which DFT may not use (16 atoms): 14 s on 4 vCPUs (AMD EPYC).", "r²SCAN single point, 8 runs (16 atoms): from 15 s (75 k-points, light settings) to 79 s (75 k-points, spin-polarised, light settings) on 4 vCPUs (AMD EPYC), summing to 5.2 min.", "r²SCAN single point, 5 runs (spin-polarised): from 20 s (16 atoms, 75 k-points, light settings) to 44 s (16 atoms, 200 k-points) on 16 vCPUs (AMD EPYC), summing to 2.5 min.", "r²SCAN relaxation (16 atoms, 75 k-points, spin-polarised, 3 steps): 25 s on 16 vCPUs (AMD EPYC).", "r²SCAN single point with band energies (16 atoms, 200 k-points, bands at 61 k-points, spin-polarised): 55 s on 16 vCPUs (AMD EPYC).", "r²SCAN single point with density of states (16 atoms, 32 k-points, 256-point k-mesh for the density of states, spin-polarised): 22 s on 16 vCPUs (AMD EPYC).", "r²SCAN+SOC single point with density of states (16 atoms, 32 k-points, 256-point k-mesh for the density of states): 47 s on 16 vCPUs (AMD EPYC).", "Together these used 1.7 vCPU-hours."]}}